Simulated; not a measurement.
{"formula": "Cs2KRhF6", "space_group": "Fm-3m", "property": "lattice thermal conductivity", "of": {"temperature_K": 300}, "method": {"name": "the phonons' Boltzmann equation with three-phonon, four-phonon and isotope scattering, and wave-like tunnelling between branches, on forces from r²SCAN", "program": "The DFT code, phono3py 4.13 and FourPhonon 1.3, with our own scripts for the force constants", "known_error": "In our tests near 300 K, some in PBEsol, crystals that were too anharmonic for this method or had imaginary modes came out at 0.3 to 4 times the measured value."}, "notes": ["The crystal is taken as perfectly ordered, and any mixing of its elements on one kind of site, as in a solid solution, would usually lower the conductivity, and greatly if their masses differ widely.", "Wavevectors q are in the reciprocal axes of the conventional cell.", "The remaining notes are on the crystal's structure and ground state.", "In our tests on compounds of Rh, Ir, Pd, Pt or Au with oxygen or a halogen, the gap in r²SCAN was typically 30 to 50% narrower than HSE06's, which may itself be too wide."], "caution": "Some of these results are doubtful; see the notes after them.", "values": {"conductivity_W_per_m_K": null}, "structure": {"cell": {"a": 9.062}, "sites": [["Cs", "8c", 0.25, 0.25, 0.25], ["K", "4a", 0, 0, 0], ["Rh", "4b", 0.5, 0.5, 0.5], ["F", "24e", 0.2804, 0, 0]], "relaxed_in": "r²SCAN", "starting_structure": "a calculated one from the Materials Project"}, "ground_state": {"method": "r²SCAN", "program": "dft", "energy_above_hull_meV_per_atom": 0, "magnetic_order": "none"}, "notes_on_the_results": {"notes": ["The conductivity isn't settled, since at 300 K the calculated widths of its phonons are on average 8.7% of their frequencies, and we trust this perturbation theory only up to 8%. Without four-phonon scattering, whose calculated rates are unsure once they are so high, the mean width would be 1.6%. The fitted force constants give no imaginary phonon.", "The solution itself came to 1.15 W/(m K), as a mean over directions. That and the figures below may be far off, and count as no values. In our tests, crystals that were too anharmonic mostly came out at 0.4 to 0.9 times their measured conductivities, but CuI at 4 times. The force constants were fitted to the forces in 52 randomly displaced supercells, with Born charges found by perturbation theory with r²SCAN.", "The heat capacity is 1.98 MJ/(m³ K). In displacements as large as classical thermal motion's, the cubic forces are 22% of the harmonic ones. The strongest bonds set that figure, which says little of a loosely held atom. Over all the modes, most of which carry little heat, the phonons' widths are on average 8.7% of their frequencies, and would be 1.6% without four-phonon scattering. Four-phonon collisions make 31% of the scattering of those that carry the heat.", "Half of the heat is carried by phonons below 38 cm⁻¹, and nine tenths below 82, in a spectrum that reaches 548 and whose widest gap runs from 273 to 490. Half is carried by free paths of over 16 nm, in modes that hold 0.71% of the heat capacity. Half is carried by phonons that are faster than 1.9 km/s, and half by those that live longer than 7.7 ps. These medians follow whichever modes still carry the heat, so more scattering can raise them.", "By frequency, in steps of 20 cm⁻¹ from zero, the shares of the heat are 15, 38, 31, 6, 3, 2, 0, 0 and 1%, with 5% above 180. By branch, counted from the lowest at each wavevector, the first 6 carry 23, 27, 32, 2, 1 and 2%, and the other 24 together 13%.", "These are the 8 modes with the largest shares of the heat on this mesh of 729 wavevectors, each with its number of equivalent wavevectors, its frequency, speed and lifetime, and their joint share: branch 3 at q = (1/9, 1/9, 1/9), ×8, 25 cm⁻¹, 3.4 km/s, 16 ps, 8.1%; branch 3 at q = (1/3, 1/9, 1/9), ×24, 47 cm⁻¹, 2.7 km/s, 11 ps, 7.7%; branch 3 at q = (2/9, 0, 0), ×6, 32 cm⁻¹, 3.5 km/s, 18 ps, 7.1%; branch 1 at q = (1/9, 1/9, 1/9), ×8, 16 cm⁻¹, 2.2 km/s, 24 ps, 5.4%; branch 2 at q = (1/9, 1/9, 1/9), ×8, 16 cm⁻¹, 2.2 km/s, 24 ps, 5.4%; branch 3 at q = (2/9, 2/9, 0), ×12, 40 cm⁻¹, 3.0 km/s, 8.2 ps, 3.8%; branch 2 at q = (1/3, 1/9, 1/9), ×24, 27 cm⁻¹, 2.1 km/s, 8.8 ps, 3.6%; branch 2 at q = (2/9, 2/9, 0), ×12, 28 cm⁻¹, 2.0 km/s, 14 ps, 3.2%. The modes nearest Γ also stand for the longer waves that the mesh misses, so their shares, and those of the lowest frequencies, depend on the mesh. The four-phonon rates are sampled at random, so the lifetime and share of a mode that is scattered mostly that way can be far off.", "It would be 102% higher without four-phonon scattering, the same with one isotope of each element, and the same by relaxation times, which treat every collision as resisting the flow. The rise without four-phonon scattering is more than those collisions' share suggests, partly since it rests on modes with little other scattering, which are sampled coarsely. Tunnelling between modes gives 15% of it, or 0.18 W/(m K), which is left out of the shares of the heat above. Our own correction for the longest sound waves, which phono3py's mesh samples poorly, gives 13% of the conductivity. In grains of 100 nm, whose walls scatter every phonon, it is 0.96 W/(m K), or 83% as much. That includes 0.17 W/(m K) of tunnelling, which was calculated again with the walls' scattering added to the modes' widths. Of the heat in those grains, tunnelling aside, half is carried below 40 cm⁻¹ and nine tenths below 96, and the lowest three branches carry 78%. Tunnelling isn't calculated again for the mean values without four-phonon scattering and with one isotope of each element, but is held at 0.18 W/(m K).", "By the fitted force constants, the lowest optical mode at Γ is 64 cm⁻¹, with 100% of its kinetic energy on Cs; and the lowest mode of the waves that double the cell, at X, is 50 cm⁻¹, moving the atoms mostly across the wavevector, with 96% of its kinetic energy on Cs. A mode can be low because its atoms are heavy, so these shares needn't show which atom is held most loosely.", "At 300 K its phonons are strongly damped. Heat then also shifts their frequencies, which is left out, and can change the value by a third or more.", "A separate calculation of its harmonic spectrum, by frozen waves, found no imaginary mode at its own wavevectors."]}, "run_times": {"this_property": ["Drawing of randomly displaced supercells: 1 s on 4 vCPUs (AMD EPYC).", "r²SCAN single point, 46 runs: from 9 s (30 atoms, 4 k-points) to 27 s (40 atoms, 2×2×2 k-mesh) on 4 vCPUs (AMD EPYC), summing to 13 min.", "r²SCAN single point, 10 runs (50 atoms): from 10 s (2×2×2 k-mesh) to 14 s (12 k-points) on 16 vCPUs (AMD EPYC), summing to 1.8 min.", "r²SCAN DFPT permittivity and Born charges with their ground state (10 atoms, 5×5×5 k-mesh, further k-points of its own for the field's response): 8 s on 16 vCPUs (AMD EPYC).", "phono3py and FourPhonon, phonon Boltzmann transport with three-phonon scattering and randomly sampled four-phonon processes, after a fit of force constants to given forces (10 atoms, 729 three-phonon q-points): 40 s on 16 vCPUs (Intel Xeon).", "Together these used 95 vCPU-minutes."]}}